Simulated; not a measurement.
{"formula": "Rb2CrF8", "space_group": "C2/m", "property": "effective masses", "method": {"name": "r²SCAN without spin–orbit coupling or phonons, as the bare bands' conductivity masses, averaged over each edge's carriers at 300 K", "program": "The DFT code and BoltzTraP2 26.3.1"}, "notes": ["A carrier's mass is the harmonic mean over directions.", "The distance to the next band is the least at one k-point, among the states within 0.1 eV of the edge.", "A density-of-states mass is that of one band with both spins which would hold as many carriers.", "The moments are held in their order, which a real crystal may have lost at 300 K. Another order, even of nearly the same energy, can halve or double a heavy mass.", "Values are capped at 50 mₑ. A heavier mass is only rough, and the interpolation's noise can make it far too light.", "Coordinates of k are in the reciprocal axes of the conventional cell.", "The remaining notes are on the crystal's structure and ground state.", "r²SCAN can choose the wrong magnetic order, or give one to a crystal that really has none."], "caution": "Some of these results are doubtful; see the notes after them.", "values": {"electron_mass_mₑ": 21, "electron_masses_by_direction_mₑ": {"along c": 7.1, "normal to the bc plane": "over 50", "along b": "over 50"}, "electron_density_of_states_mass_mₑ": 18, "effective_density_of_conduction_states_at_300_K_per_cm3": 2e+21, "conduction_bottom_at": "zone-boundary point k = (1, 0, 0)", "distance_to_the_next_conduction_band_of_its_spin_eV": 0.0, "distance_to_the_conduction_bottom_of_the_other_spin_eV": 0.78, "hole_mass_mₑ": 31, "hole_masses_by_direction_mₑ": {"along b": 15, "at 5° from c": 40, "at 5° from the normal to the bc plane": "over 50"}, "hole_density_of_states_mass_mₑ": 15, "effective_density_of_valence_states_at_300_K_per_cm3": 1.4e+21, "valence_top_at": "zone-boundary point k = (0.5, 0.5, −0.5)", "distance_to_the_next_valence_band_of_its_spin_eV": 0.02, "distance_to_the_valence_top_of_the_other_spin_eV": 0.57}, "structure": {"cell": {"a": 11.343, "b": 8.112, "c": 5.066, "beta": 114.14}, "sites": [["Rb", "4i", 0.3254, 0, 0.7], ["Cr", "2a", 0, 0, 0], ["F", "4i", 0.089, 0, 0.7914], ["F", "4i", 0.4315, 0, 0.3018], ["F", "8j", 0.1049, 0.1549, 0.226]], "relaxed_in": "r²SCAN", "starting_structure": "a calculated one from the Alexandria database"}, "ground_state": {"method": "r²SCAN", "program": "dft", "energy_above_hull_meV_per_atom": 41, "magnetic_order": "ferrimagnetic", "kind_of_order_is_decided_in_this_method": false}, "notes_on_the_results": {"notes": ["Electrons, whose edge lies at the zone-boundary point k = (1, 0, 0): 7.13 mₑ along c, 580 normal to the bc plane and 780 along b, with a harmonic mean of 21.0. Their density-of-states mass, that of one band with both spins which would hold as many carriers as all their valleys do, is 18.3 mₑ. At the edge's own wavevector, the next band of its spin lies 0.11 eV higher. Among the states within 0.1 eV of the edge, that vertical distance falls to zero. The other spin's edge lies about 0.78 eV higher.", "Holes, whose edge lies at the zone-boundary point k = (0.5, 0.5, −0.5): 14.7 mₑ along b, 40.0 at 5° from c and 340 at 5° from the normal to the bc plane, with a harmonic mean of 31.3. Their density-of-states mass, that of one band with both spins which would hold as many carriers as all their valleys do, is 14.8 mₑ. At the edge's own wavevector, the next band of its spin lies 0.17 eV lower. Among the states within 0.1 eV of the edge, that vertical distance falls to about 0.02 eV. The other spin's edge lies about 0.57 eV lower.", "HSE06 puts the conduction bottom at zone-boundary point k = (0.5, 0.5, 0), so the electrons' masses may differ from these.", "HSE06 puts the valence top at zone-boundary point k = (0.5, 0.5, 0), so the holes' masses may differ from these.", "The gap of these bands, 0.66 eV, is well under HSE06's, 2.24, but HSE06 can overstate the gaps of such compounds, so either may be the nearer.", "The remaining notes are on the crystal's structure and ground state.", "The magnetic order is undecided, since the lowest states are too close to rank with confidence.", "Without a U, the gap in r²SCAN of a compound with moments on an open d shell can be several times too narrow."], "on_the_method": {"known_error": "We have no test on magnets or on bands as narrow as its electrons' and holes', whose masses depend strongly on the functional, and whose real carriers often hop as small polarons."}}, "run_times": {"this_property": ["r²SCAN single point with band energies, 5 runs (11 atoms, 192 k-points, spin-polarised): from 51 s (bands at 1 k-point) to 2.1 min (bands at 320 k-points) on 4 vCPUs (Intel Xeon), summing to 7.5 min.", "BoltzTraP2, band interpolation and Boltzmann transport (11 atoms, 5 bands, 333 irreducible k-points): 7 s on 4 vCPUs (AMD EPYC).", "Together these used 31 vCPU-minutes."]}}